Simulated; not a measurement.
{"formula": "KAuP2", "space_group": "C2/c", "property": "electric field gradients and quadrupole couplings", "method": {"name": "r²SCAN", "program": "dft", "known_error": "These runs use's own PAW data, which differ from the ground state's."}, "notes": ["The gradients are for atoms at rest. Vzz is the tensor's principal value of largest size. A coupling is the size of eQVzz/h, for the isotope's tabulated quadrupole moment Q (Stone, IAEA, INDC(NDS)-0833, 2021).", "Spin–orbit coupling is left out, which can move the gradients at and beside Au. In our tests it moved some heavy elements' by next to nothing, and Bi's in Bi₂Se₃ by over half."], "caution": "The crystal's structure or ground state is in some doubt; see the notes after the results.", "values": {"sites": {"K": {"Vzz_1e21_V_per_m2": 2.04, "asymmetry": 0.17, "isotope": "39K", "quadrupole_coupling_size_MHz": 2.97, "highest_NQR_line_MHz": 1.49}, "Au": {"Vzz_1e21_V_per_m2": -72.9, "asymmetry": 0.01, "Vzz_axis": "towards a neighbouring P", "isotope": "197Au", "quadrupole_coupling_size_MHz": 964, "highest_NQR_line_MHz": 482}, "P": {"Vzz_1e21_V_per_m2": -9.18, "asymmetry": 0.63}}}, "structure": {"cell": {"a": 6.522, "b": 12.421, "c": 5.799, "beta": 124.48}, "sites": [["K", "4e", 0, 0.185, 0.25], ["Au", "4e", 0, 0.9277, 0.25], ["P", "8f", 0.0592, 0.4195, 0.9694]], "relaxed_in": "r²SCAN", "starting_structure": "a guess, made by putting other elements into another crystal's structure, and relaxing or resizing it with learned potentials"}, "ground_state": {"method": "r²SCAN", "program": "dft", "energy_above_hull_meV_per_atom": 12, "magnetic_order": "none"}, "notes_on_the_results": {"notes": ["By Löwdin's projections in the DFT code, Au's d orbitals hold 9.71 electrons, and dxy + dx²−y² − (dxz + dyz)/2 − dz² is +0.22, with z along the axis of Vzz. These counts move charge from anions to cations, so they compare only between sites with like neighbours, and to about 0.03 electron. A positive imbalance makes Vzz more positive, but uneven p orbitals, which aren't counted, often outweigh it.", "The gradient at Au is less sure than the known error says. Those of linear gold(I) were 11 to 38% too small, and those of square-planar gold(III) up to 1.9 mm/s off, most of all where the measured one is near zero.", "The remaining notes are on the crystal's structure and ground state.", "In r²SCAN, a gap as narrow as this crystal's is often half the real one, or less."]}, "run_times": {"this_property": ["r²SCAN single point with electric field gradients (8 atoms, 180 k-points): 20 s on 4 vCPUs (Intel Xeon).", "r²SCAN single point (8 atoms, 180 k-points): 26 s on 4 vCPUs (Intel Xeon).", "Together these used 3.1 vCPU-minutes."]}}